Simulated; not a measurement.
{"formula": "BeZnSn2As4", "space_group": "I-4", "property": "point defect", "of": {"defect": "Al on Be's site"}, "method": {"name": "r²SCAN supercell at one k-point, searched from several starting structures in PBEsol, corrected for its size, and set against HSE06's band edges", "program": "VASP 6.6.1, with our DFT code for the band edges and the permittivity, and pydefect 0.10.1 for the correction", "known_error": "Twenty donors' levels were 0.15 eV from measured ones on average, but the seven deeper than 0.1 eV were 0.4 off and the worst 1.4; formation energies were 0.5 eV off for Schottky and Frenkel pairs, nearly all in halides, and a like calculation of neutral oxygen vacancies was 0.8 eV off."}, "notes": ["Charges from +1 to −1 were calculated, in a supercell of 48 atoms whose images lie 10.7 Å apart. There, at one mean-value k-point, away from Γ, VASP relaxed eight defect structures with PBEsol, and then, with r²SCAN, the best at each charge that the defect held. A relaxation stops, often at its first step in the second functional, once it is predicted to gain under 4 meV more in the first or 8 meV in the second, and that gain is counted. One that runs out of steps may have up to 50 meV left. The size correction (after Kumagai and Oba) uses a static permittivity of 14.3 to 14.4 by axis.", "Only the nearest neighbours are listed, so longer bonds may be left out.", "The remaining notes are on the crystal's structure and ground state.", "With spin–orbit coupling a gap in r²SCAN is usually too narrow, so it needn't be nearer the real one than the gap without."], "caution": "Some of these results are doubtful; see the notes after them.", "values": {"host_band_gap_eV": 1.15, "stable_charges": [1, 0], "transition_levels": [{"charges": "+1/0", "above_valence_band_eV": 1.14, "below_conduction_band_eV": 0.01, "kind": "shallow donor"}], "formation_energy_with_fermi_level_at_valence_band_top_eV": {"+1": -0.33, "0": 0.82}, "formation_energy_with_fermi_level_in_mid_gap_eV": 0.25, "growth_for_these_energies": {"favours_the_defect": "most", "chemical_potentials_from_elements_at_0_K_eV": {"Al": -1.1, "Be": -0.7}, "in_equilibrium_with": ["the phases into which the crystal would decompose, in its place", "solid BeSnAs₂ from the Materials Project", "solid AlAs from the Materials Project", "solid SnAs (structure by analogy)"]}}, "structure": {"cell": {"a": 5.73, "c": 11.554}, "sites": [["Be", "2a", 0, 0, 0], ["Zn", "2c", 0, 0.5, 0.25], ["Sn", "2b", 0, 0, 0.5], ["Sn", "2d", 0, 0.5, 0.75], ["As", "8g", 0.2119, 0.2362, 0.1197]], "relaxed_in": "r²SCAN", "starting_structure": "a calculated one from the Open Quantum Materials Database"}, "ground_state": {"method": "r²SCAN", "program": "our DFT code", "energy_above_hull_meV_per_atom": 5, "magnetic_order": "none"}, "notes_on_the_results": {"notes": ["Aligned by the mean electrostatic potential, HSE06's valence-band top lies 0.19 eV below r²SCAN's, and its conduction-band bottom 0.17 eV above r²SCAN's, whose gap is 0.79 eV with the supercell's settings. These values leave out spin–orbit coupling, which narrows the ground state's gap by 0.11 eV. Unless it is said below, a deep level stays put while those edges move, so its depth changes by that edge's shift.", "The level (+1/0) is shallow: no deeper state of its electron was found by a search that began in PBEsol, and a hydrogen-like model with a calculated band mass of 0.096 free-electron masses binds it by under 0.01 eV.", "At a charge of +1, it has 4 As at 2.44 Å, where Be had 4 As at 2.28 Å.", "These energies put the crystal 5 meV per atom above its competing phases of other formulas, which is within the functional's error, so it is taken as level with them, which narrows the chemical potentials' range or fixes them.", "At a charge of −1 the extra electrons spread widely from each of the search's usual starting structures that settled in PBEsol, whose conduction band lies too low. So three distorted starting structures were relaxed again at a k-point where that band lies 0.29 eV higher. None gave a settled structure with those electrons localised in the gap. A DX centre isn't ruled out.", "With the Fermi level less than 0.33 eV above the valence-band top its energy is below zero, so it would form until it had pushed the Fermi level back.", "The remaining notes are on the crystal's structure and ground state.", "At its size, the gap in r²SCAN is typically 20 to 40% too narrow, by our tests, and can be under half the real one."]}, "run_times": {"this_property": ["Our DFT code, r²SCAN single point (8 atoms, 4×4×4 k-mesh): 10 s on 4 vCPUs (Intel Xeon Platinum 8488C).", "Our DFT code, HSE06 single point with band energies (8 atoms, 75 k-points, bands at 2 k-points): 56 s on 16 vCPUs (AMD EPYC).", "Our DFT code, r²SCAN single point with band energies (8 atoms, 5×5×5 k-mesh, bands at 4 k-points): 11 s on 4 vCPUs (Intel Xeon Platinum 8488C).", "Our DFT code, r²SCAN DFPT Γ-point phonons, permittivity and Born charges with their ground state (8 atoms, 200 k-points, further k-points of its own for the field's response): 5.3 min on 4 vCPUs (Intel Xeon 6975P-C).", "pydefect, finite-size charge corrections, 7 runs: 2 to 3 s each on 4 vCPUs, summing to 15 s.", "Its runs, timed or not, include those on the perfect crystal, and any on an element, but not those behind its hull of competing phases."]}}